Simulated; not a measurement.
{"material": "amorphous Ga₁₆Se₈₄", "nominal_atomic_percent": {"Ga": 16.0, "Se": 84.0}, "how_its_cells_were_made": "A learned potential (a NEP) cooled 6 melts of about 100 atoms (starting temperature 1200 K) at 0.7 K/ps, under 0.3 GPa, and another, PET-MAD, annealed them. VASP, in r²SCAN+rVV10 without spin, then relaxed each glass's atoms and volume at 0 K. The melts were cooled under a load, which was chosen to bring six trial glasses near their measured densities. So fast a quench leaves more disorder than a real glass has, and the composition may really crystallise or unmix.", "cell": "Number 3 of 5. One cell's values scatter about the glass's.", "atoms_in_the_cell": {"Ga": 16, "Se": 84}, "structure": {"method": "A learned potential's quench, last relaxed in r²SCAN+rVV10 by our DFT code.", "cubic_cell_side_angstrom": 14.193, "positions_angstrom": {"Ga": [[0.49, 3.85, 10.12], [7.2, 11.37, 9.55], [6.48, 0.81, 2.9], [3.63, 1.53, 0.47], [2.49, 9.61, 9.95], [6.65, 1.52, 12.87], [1.6, 3.19, 6.97], [3.32, 8.92, 6.28], [4.2, 12.22, 8.02], [3.84, 0.24, 5.57], [2.45, 2.35, 3.46], [14.15, 6.33, 7.09], [2.84, 5.81, 4.79], [3.45, 3.97, 12.08], [3.2, 6.0, 8.85], [6.36, 4.36, 0.69]], "Se": [[8.05, 1.43, 8.42], [10.53, 4.28, 4.38], [9.47, 11.75, 10.1], [4.38, 5.78, 10.91], [2.23, 9.95, 2.69], [0.27, 12.66, 12.63], [1.77, 4.55, 3.12], [12.51, 11.39, 2.69], [12.8, 1.11, 0.65], [12.31, 3.6, 9.72], [4.7, 0.29, 7.74], [12.23, 7.81, 7.14], [8.0, 0.07, 11.58], [7.03, 4.2, 2.96], [6.46, 6.99, 0.54], [11.14, 11.52, 6.91], [6.68, 9.0, 10.26], [12.8, 4.85, 1.43], [3.73, 12.25, 4.55], [9.48, 13.67, 1.08], [7.11, 4.53, 10.06], [9.0, 11.79, 13.94], [7.82, 3.52, 13.26], [0.43, 9.74, 8.68], [5.68, 0.25, 0.6], [10.46, 2.67, 6.05], [13.8, 4.22, 6.18], [5.32, 8.51, 5.02], [12.47, 2.69, 2.36], [14.12, 12.01, 8.83], [1.83, 2.24, 9.1], [1.53, 7.93, 1.74], [12.92, 12.22, 10.85], [10.64, 10.19, 8.81], [8.12, 7.18, 2.33], [9.83, 10.7, 5.17], [12.29, 0.22, 4.79], [4.57, 10.78, 14.0], [6.89, 5.92, 8.16], [12.23, 7.61, 3.11], [10.79, 5.47, 0.4], [7.76, 12.59, 5.79], [1.39, 7.66, 5.51], [9.38, 6.11, 5.35], [1.11, 3.85, 12.44], [12.92, 7.84, 11.74], [3.18, 0.41, 12.46], [1.86, 0.83, 1.77], [0.79, 0.77, 12.41], [8.4, 9.46, 2.43], [4.65, 1.9, 11.26], [10.47, 6.27, 7.4], [2.54, 11.31, 6.39], [9.01, 3.23, 9.55], [12.24, 1.29, 10.23], [7.87, 6.87, 12.81], [4.84, 1.98, 4.24], [8.35, 2.25, 2.75], [13.86, 12.81, 3.88], [13.45, 8.21, 1.21], [4.01, 8.3, 8.52], [4.53, 6.88, 3.49], [6.95, 12.67, 3.62], [10.03, 9.91, 0.71], [8.13, 2.07, 6.13], [6.32, 11.04, 7.24], [8.19, 7.78, 8.67], [10.71, 0.84, 13.8], [11.3, 0.24, 8.37], [8.17, 9.08, 12.14], [13.22, 0.5, 6.92], [6.11, 12.79, 11.11], [4.16, 8.66, 12.93], [1.99, 8.79, 12.13], [3.54, 11.71, 10.21], [2.55, 11.3, 0.78], [3.64, 4.64, 6.81], [12.16, 9.7, 4.37], [0.84, 6.24, 9.36], [12.38, 9.85, 12.57], [3.99, 3.96, 0.31], [11.32, 4.7, 12.36], [1.61, 1.27, 5.46], [10.95, 6.62, 11.09]]}}, "density": {"method": "The volume that VASP's r²SCAN+rVV10 gave after the learned potential's quench.", "known_error": "It was about 4% under the measured density in 32 chalcogenide glasses and films.", "g_per_cm3": 4.5}, "thermal_conductivity": {"method": "Calculated by the harmonic theory of Allen and Feldman, in r²SCAN+rVV10 without spin, by our plane-wave PAW DFT code. That relaxed the cell's atoms again at its volume, to 0.003 eV/Å, and found its force constants by perturbation theory, at 420 eV and Γ. They were interpolated to 4×4×4 wavevectors. The long-ranged forces of the Born charges are left out in this cell, where the filled and empty levels at that k-point, which may be a defect's, lie within 0.5 eV, and the levels there are smeared by 0.05 eV. A mode's diffusivity sums its couplings to the others by the heat flux, and we gave that sum's delta function a Gaussian's standard deviation of 0.37 meV, which is four spacings of the lower half of the modes. The modes have Bose–Einstein statistics, and the structure is frozen at every temperature. Anharmonicity, the long free paths of sound waves, any electrons' heat and a film's interfaces are left out.", "known_error": "It usually reads low, and it failed its check on changes. For about 35 chalcogenide glasses and films at room temperature, it gave a median of about 0.75 of the measured value, and 0.6 to 1.15 for eight in ten. Most bulk selenides read about 0.7, as did Ge₂Sb₂Te₅, the best-measured film, while one laboratory's films and two Te-rich glasses mostly read high. It followed the changes among bulk Ge–Ga–Se glasses, but among like tellurides it did worse than assuming none. Other temperatures are unchecked, and many such glasses soften or crystallise below 600 K.", "at_300_k_w_per_m_k": 0.157, "along_x_y_and_z_at_300_k_w_per_m_k": [0.131, 0.177, 0.161], "by_temperature_w_per_m_k": {"100 K": 0.142, "150 K": 0.15, "200 K": 0.154, "250 K": 0.156, "300 K": 0.157, "400 K": 0.158, "500 K": 0.158, "600 K": 0.159}}, "notes_on_the_results": {"remarks": ["One melt gave no relaxation. The relaxation stalled."]}, "run_times": ["r²SCAN+rVV10 relaxation, perturbation theory and Allen–Feldman sums in our DFT code (100 atoms): 3,519 s on 16 vCPUs (AMD EPYC)."]}